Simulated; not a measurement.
{"formula": "InTi2(PO4)3", "space_group": "R-3c", "property": "Bader charges", "method": {"name": "r²SCAN+U (U = 1.4 eV on Ti), with Bader's analysis of the density", "program": "our DFT code", "known_error": "In our tests on over 100 crystals, our DFT code's and VASP's mean charges of an element differed by 0.01 e in the median, and by about 0.3 e at most, in perchlorates, where our DFT code's match a calculation with all the electrons."}, "notes": ["A Bader charge is not an oxidation state: in a salt it's usually smaller, and in an alloy it also counts how the atoms share the space.", "Our own script averages the atoms' charges, and gives any maximum of the density on a bond between two like atoms of a non-metal or metalloid to those atoms.", "The remaining notes are on the crystal's structure and ground state.", "In our tests on oxides, the gap in r²SCAN with a U missed measured ones by 0.5 eV on average, and was about as often too wide as too narrow."], "structure": {"cell": {"a": 8.379, "c": 23.479}, "sites": [["In", "6b", 0, 0, 0], ["Ti", "12c", 0, 0, 0.151], ["P", "18e", 0.2818, 0, 0.25], ["O", "36f", 0.0304, 0.1985, 0.8999], ["O", "36f", 0.0585, 0.2103, 0.1986]], "relaxed_in": "r²SCAN+U (U = 1.4 eV on Ti)", "starting_structure": "a guess, made by putting other elements into another crystal's structure, and relaxing or resizing it with learned potentials"}, "values": {"mean_charges_e": {"In": 0.94, "Ti": 2.52, "P": 3.91, "O": -1.48}, "mean_basin_volumes_Å3": {"In": 27.6, "Ti": 6.8, "P": 2.7, "O": 15.5}}, "ground_state": {"method": "r²SCAN+U", "program": "our DFT code", "energy_above_hull_meV_per_atom": 14, "magnetic_order": "none"}, "run_times": {"this_property": ["Our DFT code, r²SCAN+U single point with Bader charges (36 atoms, 108 k-points): 24 s on 16 vCPUs (AMD EPYC)."]}}